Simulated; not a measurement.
{"material": "amorphous Ti₂Y₂O₇ on GaN", "family": "amorphous insulators on GaN and silicon carbide", "design": {"channel": "GaN", "host": "Y", "guest": "Ti", "share": 0.5, "nitrogen": 0}, "what": "band alignment of amorphous Ti₂Y₂O₇ on GaN(0001)", "method": "The line-up is the mean of 10 stacks in r²SCAN, and the insulator's edges are the median of 6 vibrating cells in dielectric-dependent PBE0. All were quenched with the learned potential PET-MAD. The channel's edges are HSE06's, with spin–orbit coupling. The code is our DFT code, but for the channel's lattice and spin–orbit shift and the permittivity, which are VASP's. The interfaces are abrupt, with no interlayer. A stack has a gap if r²SCAN gives it over 0.3 eV at its one k-point. The others are averaged in, and the barriers are unsound if they are the majority. The optical permittivity is from r²SCAN in VASP.", "check_against_measurements": {"summary": "Barriers for holes were compared with 18 photoemission values from three groups, mostly of simple oxides on GaN. A change of insulator within one group's values was 0.63 eV off, against 1.03 eV for predicting no change, but among the metal oxides alone it was hardly better than predicting no change. Barriers for electrons failed the same check (1.6 eV off, no better than no change), and oxynitrides, the interface's own dipole and the other properties are unchecked.", "properties": {"barrier for holes": {"bar": "missed, with an error in a change of 0.63 eV, where 0.5 was allowed and predicting no change gives 1.03", "least_change_taken_as_resolved": "0.65 eV"}}, "failed": {"barrier for electrons": "an error in a change of 1.63 eV, against a bar of 0.50 and 1.60 for predicting no change"}}, "known_limit": "Against 12 measured cases on GaN and SiC, ten of this method's conduction edges were within about 0.8 eV, as often high as low. MgO's was about 3 eV too low, and that of an oxide of Al and Ti 1.5 eV too high. So a change in the barrier for electrons between insulators was no better than predicting none.", "caveats": ["By our own rule, a cell is partly crystallised if its cations' strongest Bragg peak is over half a perfect crystal's. Glassy ones have 0.15 to 0.4 of it, and some lie between.", "The hybrid's gaps of these glasses can miss those of real films by about 2 eV either way. Silica's is 9.9 eV against a measured 8.9 (Afanas'ev and Stesmans, 2000), and MgO's barriers on GaN are 2.3 eV for holes and 0.1 for electrons, against a measured 1.2 and 2.8 (Supardan and colleagues, 2019)."], "against_photoemission": "This very pair wasn't compared. In the check's TiO₂ on GaN, the insulator's conduction edge over the channel's valence edge is 0.53 eV above one group's measured value, and the barrier for holes is 0.34 eV above one group's measured value. This design may miss by another amount.", "percent_of_stacks_with_a_gap": 100.0, "channel_gap_ev": 3.154, "values": {"electron_barrier_ev": 1.019, "hole_barrier_ev": 1.05, "insulator_gap_ev": 5.222, "density_g_cm3": 4.333, "optical_permittivity": 4.188}, "standard_errors_of_sampling": {"electron_barrier_ev": 0.074, "hole_barrier_ev": 0.07, "insulator_gap_ev": 0.047, "density_g_cm3": 0.025, "optical_permittivity": 0.048}, "partly_crystallised_but_counted_with_the_rest": {"stacks": "0 of 10", "cells_of_the_glass": "0 of 6"}, "definitions": "The barrier for holes is the channel's valence edge less the insulator's, and that for electrons is the insulator's conduction edge less the channel's. By our own rule, the glass's valence edge passes over one filled level for every 20 anions, which in oxides usually puts it 0.2 to 0.7 eV under the highest, and with nitrogen can put it further. Its conduction edge passes over up to as many empty levels that are spread over fewer than ten atoms.", "run_times": ["r²SCAN and HSE06 on the channel's crystal in our DFT code (4 atoms): 11 s on 16 vCPUs (Intel Xeon).", "melt, quench and vibrations of the glass with PET-MAD, 6 runs (99 atoms): 2,020 to 2,360 s each on 4 vCPUs (AMD EPYC).", "r²SCAN relaxation of the glass in our DFT code, 6 runs (99 atoms): 101 to 805 s each on 16 vCPUs (AMD EPYC, Intel Xeon).", "levels of the glass in our DFT code, once with HSE06 and twice with dielectric-dependent PBE0, 6 runs (99 atoms): 215 to 1,195 s each on 16 vCPUs (AMD EPYC, Intel Xeon).", "melt and quench of the insulator on the channel with PET-MAD, 10 runs (287 atoms): 691 to 1,631 s each on 16 vCPUs (AMD EPYC, Intel Xeon).", "r²SCAN relaxation of the stack in our DFT code, 10 runs (377 atoms): 365 to 616 s each on 16 vCPUs (AMD EPYC, Intel Xeon)."]}